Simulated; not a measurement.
{"material": "amorphous Ge₃₉Te₆₁", "family": "infrared chalcogenide glasses", "design": {"base": "Te", "second": "Ge", "second_percent": 39, "third": null, "third_percent": 0, "fourth": null, "fourth_percent": 0}, "nominal_atomic_percent": {"Ge": 39.0, "Te": 61.0}, "method": "One cell of this glass, which learned potentials quenched from the melt and DFT then relaxed. One cell's values scatter about the glass's. The melts were cooled under a load, which was chosen to bring six trial glasses near their measured densities. So fast a quench leaves more disorder than a real glass has, and the composition may really crystallise or unmix. VASP then calculated the cells in r²SCAN+rVV10 at one k-point, without spin. A cell counts as relaxed if no force is over 0.15 eV/Å. A learned potential proposes how the ions follow a strain or a field, and directions in which it slides are pinned. That can leave one cell's modulus a fifth too high. The moduli are Voigt's averages, an upper bound. Neighbours are counted within 0.4 Å of the sum of their covalent radii but not across four-membered rings, and their means are over the atoms. The mean bond length averages each kind of bond's median. The formation energy is from the elements' crystals and molecules, whose runs had their own cutoff and k-meshes, with no correction. The electrons' responses are plain r²SCAN's. The spectrum is of independent electrons on a finer mesh, with the empty bands raised by HSE06's shift. Tauc's line is fitted where α is 100,000 to 400,000 per cm. The index is at 1550 nm, from that spectrum alone. The index leaves out the defects' absorption, below the Tauc gap or under 0.25 eV in r²SCAN. A nearly gapless cell's index can be a fifth from the others'.", "check_against_measurements": {"summary": "Against measurements on chalcogenide films and glasses, this method's mean error, and its root-mean-square error in a change, were: density 3% low and 4% (32 cases, and 1 with no value); Young's modulus 14% low and 20% (32 cases); index 7% high and 11% (18 cases); dielectric constant κ 4% high and 24% (8 cases, and 2 with no value); Tauc gap 22% low and 29% (27 cases). Over amorphous materials of all sorts, they were 1% high and 2% for 50 bond lengths, and 1% high and 13% for 53 coordination numbers. Between like materials the Tauc gap did no better than predicting no change. There were too few cases to judge dielectric constant κ. No formation energy or thermal conductivity was compared.", "properties": {"density": {"bar": "met", "least_change_taken_as_resolved": "10%"}, "Young's modulus": {"bar": "missed, with an error in a change of 20%, against a bar of 13% and 44% for predicting no change", "least_change_taken_as_resolved": "22%"}, "refractive index": {"bar": "missed, with an error in a change of 11%, against a bar of 3.5% and 22% for predicting no change", "least_change_taken_as_resolved": "13%"}, "mean bond length": {"bar": "missed, with an error in a change of 2.7% among films, against a bar of 2% and 22% for predicting no change", "least_change_taken_as_resolved": "4%"}, "mean coordination number": {"bar": "missed, with an error in a change of 13% (15% among films), against a bar of 10% and 69% for predicting no change", "least_change_taken_as_resolved": "17%"}}, "failed": {"Tauc gap, between like materials": "an error in a change of 29%, against a bar of 9% and 24% for predicting no change"}}, "atoms_in_the_cell": {"Ge": 39, "Te": 61}, "density_g_per_cm3": 5.526, "youngs_modulus_gpa": 28.454, "mean_coordination": 2.72, "mean_bond_length_angstrom": 2.712, "formation_energy_ev_per_atom": 0.054, "refractive_index": 4.399, "bulk_modulus_gpa": 20.816, "shear_modulus_gpa": 11.183, "hse06_gap_between_levels_at_gamma_ev": 0.323, "failures": ["It gave no response to a field. Its gap in r²SCAN is under 0.25 eV, which is too narrow for a finite field."], "structure_from_the_learned_potential": {"cubic_cell_side_angstrom": 14.639, "positions_angstrom": {"Ge": [[10.033, 1.955, 8.157], [3.613, 3.019, 0.768], [1.994, 13.896, 13.922], [9.961, 0.977, 11.956], [7.954, 7.979, 5.035], [14.626, 3.172, 2.144], [6.22, 5.716, 0.926], [13.744, 14.383, 11.408], [11.787, 10.638, 11.68], [7.79, 2.193, 0.346], [11.965, 3.095, 13.863], [10.712, 11.122, 4.028], [12.478, 14.331, 3.399], [2.275, 14.544, 7.272], [1.277, 9.524, 14.43], [2.711, 14.483, 10.721], [10.0, 13.006, 0.201], [1.909, 3.226, 5.808], [9.846, 14.393, 7.123], [4.093, 7.523, 9.883], [8.285, 5.522, 4.42], [12.627, 7.832, 9.847], [0.948, 7.189, 6.219], [5.959, 9.774, 7.561], [0.567, 10.307, 10.782], [7.7, 9.678, 1.378], [2.101, 3.326, 9.376], [0.889, 6.115, 10.172], [11.394, 4.545, 10.503], [3.002, 11.075, 5.552], [12.007, 9.258, 0.677], [8.944, 1.881, 4.108], [12.549, 6.942, 3.796], [4.028, 10.124, 2.223], [9.409, 12.606, 8.721], [5.505, 2.743, 3.982], [4.862, 8.836, 13.51], [8.8, 8.71, 14.029], [0.202, 10.199, 3.572]], "Te": [[3.527, 9.697, 11.477], [13.467, 4.518, 12.313], [5.761, 10.992, 0.112], [0.265, 0.624, 2.763], [6.988, 3.698, 5.882], [2.639, 8.657, 4.568], [3.212, 0.521, 1.375], [3.299, 5.422, 11.393], [13.325, 8.711, 5.643], [7.497, 11.084, 5.888], [3.493, 1.367, 4.884], [12.695, 11.91, 2.353], [9.131, 10.95, 12.82], [5.875, 7.332, 6.693], [10.814, 7.106, 14.208], [12.971, 10.258, 9.003], [0.773, 12.309, 5.507], [5.617, 3.373, 13.746], [6.917, 7.281, 12.874], [7.975, 14.396, 13.644], [12.214, 3.99, 1.68], [1.337, 4.087, 0.09], [12.223, 14.08, 6.064], [3.797, 11.138, 8.02], [7.95, 14.433, 5.48], [8.577, 11.936, 2.375], [4.913, 12.077, 4.12], [8.535, 7.388, 8.701], [10.509, 8.613, 2.94], [10.369, 0.566, 2.178], [11.089, 13.062, 10.633], [1.871, 11.586, 1.464], [10.269, 7.52, 10.915], [7.073, 9.896, 9.934], [6.313, 8.11, 2.895], [9.604, 3.65, 12.863], [1.685, 8.242, 8.664], [6.973, 12.684, 9.666], [13.026, 5.743, 8.413], [8.561, 4.682, 1.955], [14.262, 8.033, 1.472], [0.353, 1.84, 7.323], [3.247, 7.64, 0.465], [12.363, 0.503, 13.78], [7.865, 1.268, 10.0], [10.712, 5.331, 5.496], [6.592, 0.929, 2.487], [1.054, 13.064, 9.292], [14.284, 7.898, 11.929], [0.496, 4.756, 4.207], [4.214, 13.385, 12.458], [7.136, 3.925, 10.148], [14.032, 11.895, 12.863], [9.115, 4.6, 8.284], [4.039, 1.358, 9.086], [12.07, 1.956, 9.784], [3.188, 4.804, 7.367], [11.438, 2.583, 5.611], [9.857, 10.455, 7.396], [1.243, 1.396, 12.192], [4.279, 4.668, 2.771]]}}, "structure_relaxed_by_dft": {"cubic_cell_side_angstrom": 14.721, "positions_angstrom": {"Ge": [[10.356, 2.129, 7.962], [3.575, 3.118, 0.58], [1.918, 13.935, 13.995], [9.948, 1.011, 12.054], [7.984, 7.985, 5.061], [0.024, 3.236, 2.151], [6.231, 5.813, 0.901], [13.785, 14.494, 11.573], [11.768, 10.897, 11.67], [7.684, 2.313, 0.213], [12.039, 3.199, 13.989], [10.937, 11.254, 4.1], [12.616, 14.433, 3.507], [2.131, 14.389, 7.199], [1.392, 9.294, 14.47], [2.563, 14.543, 10.734], [10.23, 13.129, 0.503], [1.938, 3.154, 5.795], [9.643, 14.579, 7.213], [4.16, 7.238, 10.118], [8.276, 5.495, 4.467], [12.721, 8.019, 9.929], [1.146, 7.072, 6.331], [5.996, 9.829, 7.674], [0.564, 10.57, 10.839], [7.846, 9.742, 1.412], [2.03, 3.238, 9.412], [0.734, 6.19, 10.297], [11.469, 4.634, 10.533], [3.04, 11.117, 5.534], [12.322, 9.272, 0.838], [8.876, 1.929, 3.981], [12.67, 6.937, 3.877], [4.155, 10.211, 2.186], [9.183, 12.807, 8.896], [5.453, 2.721, 3.976], [5.031, 8.792, 13.585], [9.011, 8.784, 14.165], [0.336, 9.987, 3.524]], "Te": [[3.54, 9.472, 11.603], [13.515, 4.596, 12.378], [5.902, 11.022, 0.054], [0.267, 0.646, 2.638], [6.897, 3.713, 5.905], [2.684, 8.672, 4.525], [3.235, 0.615, 1.202], [3.052, 5.1, 11.465], [13.569, 8.645, 5.738], [7.466, 11.227, 5.978], [3.489, 1.277, 4.853], [12.817, 12.087, 2.32], [9.351, 11.108, 13.061], [5.923, 7.387, 6.749], [11.068, 7.224, 14.294], [13.275, 10.36, 8.932], [0.836, 12.444, 5.456], [5.561, 3.521, 13.578], [7.146, 7.267, 13.025], [8.199, 14.498, 13.862], [12.331, 4.131, 1.717], [1.259, 4.198, 0.018], [12.101, 14.196, 6.161], [3.784, 11.143, 8.016], [7.824, 14.608, 5.472], [8.681, 11.993, 2.56], [4.888, 12.182, 4.043], [8.724, 7.521, 8.742], [10.713, 8.721, 3.026], [10.529, 0.649, 2.229], [11.14, 13.306, 10.573], [1.864, 11.459, 1.341], [10.331, 7.635, 10.99], [7.084, 9.909, 10.069], [6.406, 8.112, 2.874], [9.667, 3.699, 12.985], [1.847, 8.146, 8.783], [6.761, 12.728, 10.01], [13.109, 5.883, 8.481], [8.532, 4.682, 1.937], [14.517, 7.868, 1.645], [0.31, 1.658, 7.112], [3.405, 7.556, 0.459], [12.296, 0.561, 13.773], [7.729, 1.188, 10.319], [10.743, 5.365, 5.506], [6.669, 0.981, 2.419], [0.69, 13.315, 9.298], [14.36, 8.123, 12.013], [0.565, 4.799, 4.238], [3.962, 13.141, 12.38], [7.194, 3.866, 10.253], [13.988, 12.035, 12.94], [9.137, 4.61, 8.295], [4.013, 1.364, 9.258], [12.179, 2.093, 9.785], [3.186, 4.735, 7.426], [11.565, 2.586, 5.607], [9.88, 10.805, 7.36], [1.156, 1.368, 12.344], [4.246, 4.62, 2.701]]}}, "run_times": ["melt and quench on a learned NEP in LAMMPS, and an anneal on PET-MAD-S 1.6, 6 runs (100 atoms): 692 to 911 s each on 4 vCPUs (Intel Xeon).", "r²SCAN+rVV10 relaxation in VASP, 6 runs (100 atoms): 716 to 2,021 s each on 16 vCPUs (AMD EPYC, Intel Xeon).", "r²SCAN response to a field in VASP, 3 runs (100 atoms): 1,626 to 4,010 s each on 16 vCPUs (AMD EPYC, Intel Xeon).", "r²SCAN+rVV10 force constants in VASP, 3 runs (100 atoms): 577 to 1,192 s each on 16 vCPUs (AMD EPYC, Intel Xeon).", "r²SCAN+rVV10 elastic constants in VASP, 6 runs (100 atoms): 863 to 1,800 s each on 16 vCPUs (AMD EPYC, Intel Xeon).", "HSE06 levels in VASP, 4 runs (100 atoms): 159 to 262 s each on 16 vCPUs (AMD EPYC).", "r²SCAN optical spectrum in VASP, 4 runs (100 atoms): 444 to 688 s each on 16 vCPUs (AMD EPYC, Intel Xeon).", "r²SCAN response to a field in VASP, with no result: 112 s on 16 vCPUs (AMD EPYC)."]}